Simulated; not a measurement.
{"formula": "PbAl2(SeO3)4", "space_group": "P1", "property": "spin–orbit splittings at the band edges", "method": {"name": "r²SCAN with spin–orbit coupling", "program": "dft", "known_error": "In our tests on 11 semiconductors with no atom heavier than tellurium, r²SCAN's split-off energies were typically 5% under the measured ones (in Carrier and Wei, arXiv:cond-mat/0403409), while its gaps are usually too narrow, and its spin splittings have had only one test against measurement (Sakano et al., arXiv:1205.3005)."}, "notes": ["The bands, and so the gap, were made self-consistent with spin–orbit coupling, with no atom moved.", "Coordinates of k are in the reciprocal axes of the conventional cell.", "The remaining notes are on the crystal's structure and ground state.", "The gap in r²SCAN is typically 20 to 30% too narrow, by our tests.", "With spin–orbit coupling a gap in r²SCAN is usually too narrow, so it needn't be nearer the real one than the gap without."], "values": {"r²SCAN_gap_without_the_coupling_eV": 4.33, "r²SCAN_gap_with_the_coupling_eV": 3.92, "valence_top_at": "zone-boundary point k = (0, 0.5, −0.5)", "conduction_bottom_at": "near k = (0.17, 0.46, −0.46)", "valence_spin_splitting_meV": 0, "valence_spin_splitting_coefficient_α_eV_Å": "under 0.05", "conduction_spin_splitting_meV": 160}, "structure": {"cell": {"a": 5.118, "b": 6.633, "c": 7.56, "alpha": 93.7, "beta": 91.05, "gamma": 94.69}, "sites": [["Pb", "1a", -0.0053, -0.0006, 0.0008], ["Al", "1a", 0.0765, 0.9873, 0.4883], ["Al", "1a", 0.5768, 0.4879, 0.9863], ["Se", "1a", 0.0647, 0.4347, 0.7331], ["Se", "1a", 0.0938, 0.5408, 0.2418], ["Se", "1a", 0.56, 0.7785, 0.6519], ["Se", "1a", 0.5838, 0.1944, 0.3239], ["O", "1a", 0.0666, 0.7081, 0.4154], ["O", "1a", 0.0871, 0.2677, 0.5576], ["O", "1a", 0.2518, 0.343, 0.8977], ["O", "1a", 0.2877, 0.0595, 0.2912], ["O", "1a", 0.3663, 0.9707, 0.6401], ["O", "1a", 0.4072, 0.6001, 0.1827], ["O", "1a", 0.524, 0.7317, 0.871], ["O", "1a", 0.6435, 0.2468, 0.1074], ["O", "1a", 0.7555, 0.3666, 0.798], ["O", "1a", 0.7861, 0.0041, 0.33], ["O", "1a", 0.8593, 0.9142, 0.6775], ["O", "1a", 0.9074, 0.6347, 0.0761]], "relaxed_in": "r²SCAN", "starting_structure": "a guess, made by putting other elements into another crystal's structure, and relaxing or resizing it with learned potentials"}, "ground_state": {"method": "r²SCAN", "program": "dft", "energy_above_hull_meV_per_atom": 0, "magnetic_order": "none"}, "notes_on_the_results": {"notes": ["Without the coupling, neither edge is a threefold level that lies clear of the other bands, so no split-off energy is given.", "Spins at the valence edge: the band's two branches lie within 1 meV of each other. Near the zone-boundary point k = (0, 0.5, −0.5) they have no splitting that is linear in k, or one with a coefficient under 0.05 eV Å. The fit gives about 0.011, which is too small to be resolved here.", "Spins at the conduction edge: the band's two branches lie 163 meV apart, with their spins roughly along [1 3 2]. The edge is a valley away from the k-points at which time reversal makes them meet, so it has no linear coefficient. Of such points the band comes nearest to the edge at the zone-boundary point k = (0, 0.5, −0.5), 77 meV higher, near which its branches part by 2αk, with α of 0.54 eV Å roughly along [3 1 0], 0.37 roughly along [1 −3 −1], and next to nothing at right angles to both."]}, "run_times": {"this_property": ["r²SCAN+SOC single point with band energies (19 atoms, 40 k-points, with a search for the band edges over many further k-points): 43 s on 16 vCPUs (AMD EPYC)."]}}